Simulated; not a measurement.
{"step": "cyclo[C(CH(CH3)2)CHCC(CH3)(O)CHCH]* + O* → cyclo[C(CH(CH2)(CH3))CHCC(CH3)(O)CHCH]* + OH*", "face": "Ru(10-15)", "about": "Part of a network of reactions for the thermal atomic layer deposition of Ru on itself. The slab was cut from the crystal at rev-vdW-DF2's lattice (a = 2.711, c = 4.276 Å), and is 7.2 Å thick, with its lowest 50% of atoms held. It has narrow (0001) terraces, between steps of both close-packed sorts. In rev-vdW-DF2's tests of this slab with Cl, CO and an adatom, a finer k-mesh than the energies' moved an energy of adsorption by up to 0.01 eV (0.6%), a wider cell (where the site was the same) by 0.01 eV (0.6%), and more held layers by 0.13 eV (7.0%), where the percentages are of those energies' mean size.", "method": "Plane-wave PAW DFT in our DFT code. rev-vdW-DF2 made the structures and vibrations, from starts that learned potentials proposed, and r²SCAN+rVV10, optB88-vdW and RPBE are single points on those structures. optB88-vdW is close kin to rev-vdW-DF2, so their agreement shows little, and RPBE has no dispersion, so it binds large fragments too weakly. A star marks what is adsorbed. Each fragment is alone in its cell on a clean face, where a film that grows is crowded and rough. Energies are electronic, with no zero-point energy unless they say so. The slab is Ru100, with its lowest 50 atoms held, in a cell of 1.69 nm² by 25 Å, with a dipole correction. Its k-mesh is 2×2 shifted for structures and 2×2 shifted for energies, which are extrapolated from a Gaussian smearing of 0.2 eV. Each energy had a search for lower electronic states. rev-vdW-DF2's also tested for a magnet, and the other methods have spin only where it found one. Wavenumbers are with the slab held still, so by the reduced mass the stretch of a bond to one of its atoms is too low, by up to about half where that atom is much the lighter. Reactants and products are each at their lowest found, and apart, from runs that aren't among those timed here. Atoms count as bonded within 1.22 times the sum of their covalent radii plus 0.1 Å, and hollows of different stacking aren't told apart.", "search": "The learned potential PET-MAD began 18 scans and 40 guesses with the bonds half made, and refined the lowest, which it also tried at 24 other places. Another learned potential climbed from 32 copies of the lowest tops. DFT tried 2 of the lowest paths, and a lower one may exist. Moves between sites and conformers are taken to be faster than the step. One calculator jumped between all these structures, which is the likely cause of any warning on its trajectory's energy.", "known_errors": ["Against 15 barriers of small molecules on Ru, Rh, Ir and NiAl, derived from measurements (three are those of functionals that match molecular beams, one of them RPBE), the mean absolute error was 0.41 eV (46% of the mean size) in rev-vdW-DF2, 0.50 (55%) in r²SCAN+rVV10, 0.35 (39%) in optB88-vdW and 0.16 (18%) in RPBE. On average rev-vdW-DF2 put the 7 from the gas 0.56 eV (77%) too low, the 5 splittings on the surface 0.29 eV (31%) too low and the 3 recombinations 0.28 eV (22%) too high. In rev-vdW-DF2, 29 differences between them of over 0.2 eV (0.87 on average) were 58% off, and 86% had the right sign. So rev-vdW-DF2 missed our pass mark (0.2 eV and 25%, with differences under 50% off and 85% right in sign). RPBE met it. Trends between faces are barely tested. No measured case had a halogen, a precursor or a large ligand, or was on Mo or a silicide.", "A random 162 steps were searched again on PET-MAD alone, about three times as hard and from another seed. In rev-vdW-DF2 its top was over 0.1 eV lower (about 14% of a typical barrier) in 24, and that much higher in 11. Only 10 of the lower ones were converged saddles that lead to the products, and those were at most 0.5 eV lower.", "As a test of the program alone, VASP made r²SCAN+rVV10 single points on the same structures for 1099 steps of smaller fragments without spin. Its barriers differed from our DFT code's by a mean 0.004 eV (0.6% of their mean size), and by at most 0.03."], "outcome": "The top is a saddle that was converged on DFT's forces, with a negative curvature along its mode. DFT relaxations from its two sides gave the structures before and after it. Those could stop at 0.05 eV/Å, so either may be a shelf and no true minimum.", "top_above_the_reactants_eV": {"rev-vdW-DF2": 1.39, "r²SCAN+rVV10": 1.41, "optB88-vdW": 1.45, "RPBE": 1.61, "range": "0.22 eV, 15% of their mean size (0.06 eV without RPBE)"}, "reaction_energy_eV": {"rev-vdW-DF2": 0.01, "r²SCAN+rVV10": 0.01, "optB88-vdW": 0.03, "RPBE": 0.03, "range": "0.02 eV, of values near zero (0.02 eV without RPBE)", "signs": "too near zero to tell"}, "rates": {"about": "By transition-state theory, at kT/h over the highest in free energy of the top and the two sides, with no tunnelling, diffusion or count of equivalent paths. Where two fragments meet, a constant is per site, and is to be multiplied by both coverages. The adsorbate's atoms vibrate harmonically on a rigid slab, with imaginary modes and those under 50 cm⁻¹ raised to that, which understates the entropy of what is loosely bound.", "°C": [200, 300, 400], "forward": {"rev-vdW-DF2_zero_point_change_to_the_top_eV": -0.15, "rev-vdW-DF2_prefactor_over_the_top_at_300_°C_per_s": "1.9e+12", "log10_rate_constant_per_s": {"rev-vdW-DF2": [-1.0, 1.4, 3.0], "r²SCAN+rVV10": [-1.2, 1.2, 2.8], "optB88-vdW": [-1.6, 0.8, 2.6], "RPBE": [-3.4, -0.6, 1.3], "range": [2.4, 2.0, 1.7], "range_without_RPBE": [0.6, 0.6, 0.4]}}, "backward": {"rev-vdW-DF2_zero_point_change_to_the_top_eV": -0.12, "rev-vdW-DF2_prefactor_over_the_top_at_300_°C_per_s": "1.4e+12", "log10_rate_constant_per_s": {"rev-vdW-DF2": [-1.3, 1.0, 2.7], "r²SCAN+rVV10": [-1.6, 0.8, 2.5], "optB88-vdW": [-1.7, 0.7, 2.4], "RPBE": [-3.5, -0.8, 1.1], "range": [2.2, 1.8, 1.6], "range_without_RPBE": [0.4, 0.3, 0.3]}}}, "in_rev-vdW-DF2": {"apart": {"cyclo[C(CH(CH3)2)CHCC(CH3)(O)CHCH]*": "H to 1 Ru; C to 1 Ru (×3); C to 2 Ru (×2); O to 2 Ru", "O*": "O to 2 Ru", "cyclo[C(CH(CH2)(CH3))CHCC(CH3)(O)CHCH]*": "C to 1 Ru (×5); C to 2 Ru; O to 2 Ru", "OH*": "O to 2 Ru"}, "along_the_path": {"before": {"eV_against_the_top_on_the_structures_mesh": -1.24, "parting_C1–H2_Å": 1.1, "forming_H2–O25_Å": 2.51, "bonded": "C to 1 Ru (×3); C to 2 Ru (×2); O to 2 Ru (×2)"}, "top": {"eV_against_the_top_on_the_structures_mesh": 0.0, "parting_C1–H2_Å": 1.42, "forming_H2–O25_Å": 1.21, "bonded": "C to 1 Ru (×5); H to 1 Ru; C to 2 Ru; O to 2 Ru (×2)"}, "after": {"eV_against_the_top_on_the_structures_mesh": -0.86, "parting_C1–H2_Å": 2.66, "forming_H2–O25_Å": 0.98, "bonded": "C to 1 Ru (×5); C to 2 Ru; O to 2 Ru (×2)"}}, "at_the_top": {"bonds_to_the_slab_Å": {"C1–Ru(s)": [2.37], "H2–Ru(s)": [1.93], "C11–Ru(s)": [2.19], "C12–Ru(s)": [2.48], "C14–Ru(s)": [2.06, 2.13], "O20–Ru(s)": [2.03, 2.15], "C21–Ru(s)": [2.17], "C23–Ru(s)": [2.3], "O25–Ru(s)": [1.9, 2.13]}, "own_bonds_Å": {"C1–C5": 1.53, "C5–C7": 1.53, "C5–C11": 1.53, "C11–C12": 1.44, "C12–C14": 1.45, "C14–C15": 1.53, "C15–C16": 1.53, "C15–O20": 1.44, "C15–C21": 1.51, "C11–C23": 1.47, "C21–C23": 1.43, "H2–O25": 1.21}, "bader_charge_e": -1.85, "bader_charges_e": {"C1": -0.3, "C5": 0.09, "C7": 0.01, "C11": -0.1, "C12": -0.12, "C14": -0.31, "C15": 0.49, "C16": 0.02, "O20": -0.97, "C21": -0.11, "C23": -0.15, "O25": -0.94}, "work_function_eV": {"clean": 4.87, "with_it": 4.32}, "d_band_centre_of_the_bonded_atoms_when_clean_eV": -1.44, "largest_move_of_a_slab_atom_Å": 0.17, "wavenumbers_cm-1": "1350i 92 117 140 166 175 185 224 237 243 258 271 283 315 336 347 396 422 423 474 491 515 529 557 567 603 628 636 711 743 782 819 857 868 873 878 918 952 962 987 1032 1039 1053 1081 1096 1142 1151 1157 1194 1228 1249 1282 1319 1320 1337 1339 1351 1386 1392 1422 1427 1434 1601 2780 2814 2865 2872 2918 2920 2929 2974 2999 3000 3015 3016", "structure_Å": "C1 0.00 0.00 2.33; H2 -1.00 0.91 1.90; H3 -0.06 -1.10 2.29; H4 -0.57 0.24 3.25; C5 1.42 0.55 2.45; H6 1.83 0.21 3.43; C7 1.42 2.07 2.48; H8 1.14 2.50 1.49; H9 2.41 2.49 2.74; H10 0.69 2.44 3.21; C11 2.35 -0.06 1.40; C12 3.51 0.65 0.91; H13 3.48 1.75 0.99; C14 4.79 0.03 0.64; C15 5.04 -1.30 1.35; C16 5.55 -1.07 2.78; H17 5.74 -2.04 3.27; H18 4.82 -0.50 3.36; H19 6.50 -0.50 2.74; O20 6.02 -2.09 0.66; C21 3.79 -2.15 1.35; H22 3.91 -3.13 1.83; C23 2.51 -1.53 1.42; H24 1.72 -2.10 1.95; O25 -1.95 1.46 1.41; Ru(s) -0.82 0.20 0.12; Ru(s) 1.70 0.12 -0.69; Ru(s) 4.32 -0.02 -1.43; Ru(s) 6.36 1.09 -0.17; Ru(s) 5.61 -2.43 -1.42; Ru(s) 7.69 -1.28 -0.17; Ru(s) 3.00 -2.33 -0.67; Ru(s) -2.14 2.77 0.04"}}, "notes": ["Whatever has over nine atoms other than H is in a wider cell than the rest. Each energy is taken against its own cell's clean slab."], "run_times": ["a search for a fragment's poses with the learned potential PET-MAD (124 atoms): 1,344 s on 16 vCPUs (AMD EPYC).", "a search for a step's saddles with the learned potential PET-MAD (125 atoms): 1,637 s on 16 vCPUs (AMD EPYC).", "rev-vdW-DF2 search for a saddle and its ends in our DFT code, with the learned potential PET-MAD choosing the steps (125 atoms): 1,935 s on 16 vCPUs (Intel Xeon).", "rev-vdW-DF2 relaxation of a slab in our DFT code (100 atoms): 60 s on 16 vCPUs (AMD EPYC).", "rev-vdW-DF2 single point on a slab in our DFT code, with a search for lower electronic states, 3 runs (100 to 125 atoms): 44 to 762 s each on 16 vCPUs (AMD EPYC).", "r²SCAN+rVV10 single point on a slab in our DFT code, with a search for lower electronic states, 2 runs (100 to 125 atoms): 226 to 438 s each on 16 vCPUs (AMD EPYC).", "optB88-vdW single point on a slab in our DFT code, with a search for lower electronic states, 2 runs (100 to 125 atoms): 54 to 109 s each on 16 vCPUs (AMD EPYC, Intel Xeon).", "RPBE single point on a slab in our DFT code, with a search for lower electronic states, 2 runs (100 to 125 atoms): 47 to 59 s each on 16 vCPUs (AMD EPYC, Intel Xeon).", "searches for saddles and their ends with a learned potential, and not DFT (125 atoms): 24 s on one shared H100.", "rev-vdW-DF2 force constants of an adsorbate by finite differences in our DFT code, 5 runs (125 atoms): 1,249 to 1,593 s each on 16 vCPUs (AMD EPYC, Intel Xeon)."]}